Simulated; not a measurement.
{"material": "Pt2Si", "structure_type": "space group I4/mmm", "space_group": "I4/mmm (139)", "method": "Plane-wave PAW DFT, on a perfect, fully ordered crystal. r²SCAN, PBEsol and RPBE each relaxed it at 0 K within its space group, and searched its primitive cell for a lower electronic or magnetic state. Each keeps its own lattice. The main method is r²SCAN, whose lattice and moments any further method takes, with no such search. Spin–orbit coupling is left out unless it's named. The linearised Boltzmann equation was solved with harmonic phonons and their couplings from density-functional perturbation theory. It leaves out thermal expansion, anharmonicity, defects, and scattering by other electrons or by spins. A mean resistivity is that of the mean conductivity. A mean free path is the Fermi surface's ρλ over the resistivity, unless it's weighted by the current.", "lab_check": "This method missed its lab check. At room temperature the main method differed from the measured phonon-limited resistivities of 10 compounds by a factor of 1.6 on average (7 too low). Studies of one compound can differ by 70%. It differed from 16 less certain values, most of which include defects' resistance, by a factor of 1.9 on average (15 too low).", "conventional_cell_by_method": {"r²SCAN": {"a_A": 3.9438, "c_A": 5.9592}, "PBEsol": {"a_A": 3.9302, "c_A": 5.9413}, "RPBE": {"a_A": 3.9902, "c_A": 6.0516}}, "primitive_cell_in_r²SCAN": {"vectors_A": [[-1.9719, 1.9719, 2.9796], [1.9719, -1.9719, 2.9796], [1.9719, 1.9719, -2.9796]], "fractional_sites": [["Si", 0.0, 0.0, 0.0], ["Pt", 0.75, 0.25, 0.5], ["Pt", 0.25, 0.75, 0.5]]}, "by_method": {"r²SCAN": {"resistivity_uohm_cm": {"295 K": {"along a": 4.6, "along c": 3.39, "mean": 4.11}, "373 K": {"along a": 5.97, "along c": 4.37, "mean": 5.32}, "673 K": {"along a": 11.1, "along c": 8.06, "mean": 9.86}}, "at_295_K": {"mean_free_path_nm": {"along a": 37.2, "along c": 18.4}, "current_weighted_mean_free_path_nm": {"along a": 40.9, "along c": 28.5}}, "on_the_0_K_Fermi_surface": {"electron_phonon_coupling": 0.268, "transport_coupling": {"along a": 0.168, "along c": 0.376}, "log_mean_phonon_meV": 11.8, "squared_plasma_energy_eV2": {"along a": 38.3, "along c": 88.3}}}, "PBEsol": {"resistivity_uohm_cm": {"295 K": {"along a": 4.64, "along c": 3.34, "mean": 4.11}, "373 K": {"along a": 6.01, "along c": 4.31, "mean": 5.31}, "673 K": {"along a": 11.2, "along c": 8.0, "mean": 9.86}}, "at_295_K": {"mean_free_path_nm": {"along a": 37.0, "along c": 18.4}, "current_weighted_mean_free_path_nm": {"along a": 40.9, "along c": 28.5}}, "on_the_0_K_Fermi_surface": {"electron_phonon_coupling": 0.264, "transport_coupling": {"along a": 0.162, "along c": 0.361}, "log_mean_phonon_meV": 11.5, "squared_plasma_energy_eV2": {"along a": 36.6, "along c": 84.9}}}, "RPBE": {"resistivity_uohm_cm": {"295 K": {"along a": 5.23, "along c": 3.76, "mean": 4.63}, "373 K": {"along a": 6.76, "along c": 4.83, "mean": 5.97}, "673 K": {"along a": 12.5, "along c": 8.9, "mean": 11.0}}, "at_295_K": {"mean_free_path_nm": {"along a": 33.2, "along c": 17.2}, "current_weighted_mean_free_path_nm": {"along a": 36.3, "along c": 25.5}}, "on_the_0_K_Fermi_surface": {"electron_phonon_coupling": 0.261, "transport_coupling": {"along a": 0.172, "along c": 0.356}, "log_mean_phonon_meV": 11.4, "squared_plasma_energy_eV2": {"along a": 34.8, "along c": 79.4}}}, "r²SCAN with spin–orbit coupling": {"resistivity_uohm_cm": {"295 K": {"along a": 5.53, "along c": 4.54, "mean": 5.16}, "373 K": {"along a": 7.17, "along c": 5.85, "mean": 6.67}, "673 K": {"along a": 13.3, "along c": 10.8, "mean": 12.4}}, "at_295_K": {"mean_free_path_nm": {"along a": 32.1, "along c": 14.8}, "current_weighted_mean_free_path_nm": {"along a": 36.0, "along c": 23.9}}, "on_the_0_K_Fermi_surface": {"electron_phonon_coupling": 0.281, "transport_coupling": {"along a": 0.178, "along c": 0.395}, "log_mean_phonon_meV": 11.6, "squared_plasma_energy_eV2": {"along a": 34.2, "along c": 72.4}}}}, "mean_resistivity_at_295_K": {"range_across_methods_as_percent_of_their_mean": 23.0, "over_copper's_in_the_same_functional": {"r²SCAN": 2.48, "PBEsol": 2.53, "RPBE": 2.48, "r²SCAN with spin–orbit coupling": 3.11}}, "convergence_in_r²SCAN_at_295_K": {"meshes": {"electrons": [20, 20, 20], "phonons": [5, 5, 5], "scattering": [20, 20, 20]}, "compared_with": {"electrons": [35, 35, 35], "phonons": [7, 7, 7], "scattering": [28, 28, 28]}, "largest_change_of_the_resistivity_along_an_axis_percent": -0.2}, "run_times": ["r²SCAN relaxation of the crystal, with a search for lower electronic states, in the DFT code (3 atoms): 225 s on 16 vCPUs (AMD EPYC).", "PBEsol relaxation of the crystal, with a search for lower electronic states, in the DFT code (3 atoms): 71 s on 32 vCPUs (AMD EPYC).", "RPBE relaxation of the crystal, with a search for lower electronic states, in the DFT code (3 atoms): 97 s on 32 vCPUs (AMD EPYC).", "r²SCAN phonons and phonon-limited resistivity, in the DFT code, 3 runs (3 atoms): 697 to 7,938 s each on 32 vCPUs (AMD EPYC).", "PBEsol phonons and phonon-limited resistivity, in the DFT code, 2 runs (3 atoms): 309 to 520 s each on 32 vCPUs (AMD EPYC).", "RPBE phonons and phonon-limited resistivity, in the DFT code, 2 runs (3 atoms): 376 to 402 s each on 32 vCPUs (AMD EPYC).", "r²SCAN with spin–orbit coupling phonons and phonon-limited resistivity, in the DFT code, 2 runs (3 atoms): 2,713 to 5,010 s each on 32 vCPUs (AMD EPYC, Intel Xeon)."]}